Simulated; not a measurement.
{"formula": "Sr3Pt7In2", "space_group": "R-3m", "property": "orbital make-up of the electronic states", "method": {"name": "r²SCAN, with Löwdin's projections of the states", "program": "our DFT code", "known_error": "In our tests on 61 crystals, our DFT code and VASP agreed within 0.05 eV on a centre and 1 point on a share nine times in ten, but another choice of orbitals often changes a share by 10 to 60% of itself, and typically moves a centre by 0.1 eV, or by 0.3 for an early metal's d and 0.7 for a metal's p."}, "notes": ["Our DFT code projects the states on free atoms' orbitals, made orthogonal by Löwdin's method, and our own script averages over energy, so counts and shares are approximate.", "A shell's centre is the mean energy of the middle 80% of its filled states, over all its element's atoms, and its marks are the means around their 10% and 90% points. Its count includes its share of the bonds, so a formally empty shell has one too.", "Energies are from the Fermi level, and states are counted down to −12 eV, or −17 for In 5s and In 5p. A shell may have gaps between its marks, so its centre is a mean and needn't be a level. Weight in a distant band can pull a mark far out, and the centre too.", "Densities of states are of both spins, and are converged to about 5%, except beside narrow peaks and in dips. Those at the Fermi level are averaged over about 0.1 eV, so beside a steep edge they take in its tail.", "The rest of the states lies in shells that aren't named, such as most elements' outer s, or in no orbital, as between the atoms. Most metals' empty p shells aren't projected on, so their neighbours' counts and shares take in part of that weight.", "The empty d shell of Sr is projected on for the shares, and not for the counts.", "The d shell of Sr is wide enough to take in part of the neighbours' states, so its weight at the Fermi level can be too high.", "These states are calculated without spin–orbit coupling, which would split In 5p and Pt 5d."], "values": {"filled_shells": {"Pt 5d": {"electrons_per_atom": 9.2, "centre_eV": -3.09, "lower_mark_eV": -4.9, "upper_mark_eV": -1.3}, "In 5s": {"electrons_per_atom": 1.2, "centre_eV": -6.42, "lower_mark_eV": -8.9, "upper_mark_eV": -1.3}, "In 5p": {"electrons_per_atom": 2.3, "centre_eV": -3.94, "lower_mark_eV": -7.2, "upper_mark_eV": -0.5}}, "states_at_the_fermi_level_per_eV_per_atom": 0.47, "mean_states_per_eV_per_atom_in_ranges_from_the_fermi_level": {"−1.5 to 0 eV": 0.52, "−0.3 to 0 eV": 0.49, "0 to 0.3 eV": 0.4, "0 to 1.5 eV": 0.38}, "shares_at_the_fermi_level_percent": {"Pt 5d": 45, "In 5p": 17, "Sr 4d": 16, "In 5s": 3, "the rest": 19}, "states_at_the_fermi_level_per_eV_per_atom_of_its_element": {"Sr 4d": 0.3, "Pt 5d": 0.36, "In 5s": 0.071, "In 5p": 0.49}}, "structure": {"cell": {"a": 5.696, "c": 26.182}, "sites": [["Sr", "3a", 0, 0, 0], ["Sr", "6c", 0, 0, 0.1405], ["Pt", "3b", 0, 0, 0.5], ["Pt", "18h", 0.1668, 0.8332, 0.2506], ["In", "6c", 0, 0, 0.3331]], "relaxed_in": "r²SCAN", "starting_structure": "a calculated one from the Alexandria database"}, "ground_state": {"method": "r²SCAN", "program": "our DFT code", "energy_above_hull_meV_per_atom": 37, "magnetic_order": "none"}, "notes_on_the_results": {"notes": ["Within 1.5 eV of the Fermi level the density of states, per eV and atom and averaged over about 0.1 eV, is highest (0.83) at the lower end of that range. Within 1.5 eV of the Fermi level it is lowest (0.28) at the upper end of that range."]}, "run_times": {"this_property": ["Our DFT code, r²SCAN single point with density of states, 2 runs (12 atoms, 8×8×8 k-mesh, 14×14×14 k-mesh for the density of states): 48 to 55 s each on 16 vCPUs (AMD EPYC).", "Of these, the runs added for the analysis of the shells (methods run: r²SCAN) used 15 vCPU-minutes.", "Of these, the runs added for the analysis of the Fermi level (methods run: r²SCAN) used 13 vCPU-minutes.", "A calculation may also rest on runs that weren't added for it."]}}